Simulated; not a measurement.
{"formula": "Na3LiP2O7", "space_group": "C222_1", "property": "band gap", "method": {"name": "HSE06, without phonons or spin–orbit coupling, but for the values that name the coupling", "program": "dft"}, "notes": ["Coordinates of k are in the reciprocal axes of the conventional cell."], "values": {"band_gap_eV": 6.93, "gap_type": "indirect", "valence_top_at": "zone-boundary point k = (0, 1, 0)", "conduction_bottom_at": "Γ", "least_direct_gap_eV": 7.04, "least_direct_gap_at": "Γ", "band_gap_with_spin_orbit_eV": 6.93}, "structure": {"cell": {"a": 5.485, "b": 9.108, "c": 12.2}, "sites": [["Na", "4a", 0.1544, 0, 0], ["Na", "8c", 0.1271, 0.3268, 0.8802], ["Li", "4b", 0, 0.0399, 0.25], ["P", "8c", 0.1419, 0.3326, 0.1481], ["O", "4b", 0, 0.4097, 0.25], ["O", "8c", 0.0429, 0.3254, 0.4442], ["O", "8c", 0.147, 0.0621, 0.6276], ["O", "8c", 0.227, 0.1821, 0.1871]], "relaxed_in": "r²SCAN", "starting_structure": "a calculated one from the Materials Project"}, "ground_state": {"method": "r²SCAN", "program": "dft", "energy_above_hull_meV_per_atom": 0, "band_gap_eV": 5.82, "magnetic_order": "none"}, "notes_on_the_results": {"notes": ["Spin–orbit coupling doesn't change the gap in r²SCAN on this structure, and so is taken not to change HSE06's."], "on_the_method": {"known_error": "In our tests on 19 crystals other than halides to which it gave over 6 eV, HSE06 missed the measured gap, mostly an edge of absorption, by 0.65 eV on average, and was usually too narrow."}}, "run_times": {"this_property": ["HSE06 single point with band energies (26 atoms, 24 k-points, bands at 2 k-points): 30 s on 16 vCPUs (AMD EPYC).", "r²SCAN+SOC single point with band energies (26 atoms, 30 k-points, with a search for the band edges over many further k-points): 1.9 min on 16 vCPUs (AMD EPYC).", "Together these used 38 vCPU-minutes.", "Of these, the runs added for a study of the band edges with spin–orbit coupling (methods run: r²SCAN+SOC) used 30 vCPU-minutes.", "A calculation may also rest on runs that weren't added for it."]}}